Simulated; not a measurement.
{"series": "Ions by the loss of H from GaHₙ(AsH3), in the gas", "what_changes": "the number of H ligands, n", "about": "These values are gathered from the members' own records, and the series may have further members that aren't given here. A pair of members is compared in the methods that have both. The methods disagree on it if two put it in opposite orders, each by more than any stated margin, and it's otherwise too close to tell if one is within that margin. Signs are counted likewise. A percentage is null where the mean size is within the margin. Agreement between methods doesn't show that they're right.", "quantities": [{"quantity": "the threshold at 0 K of dissociative attachment, with the electron on what is lost, in eV"}, {"quantity": "the threshold at 0 K of dissociative ionisation, in eV", "methods_and_checks": ["A threshold is the least energy that an electron has to bring for the parts at rest, with no barrier or resonance calculated, and a negative one means that the step gives out energy. Single points in PySCF, in a triple-zeta basis with diffuse functions (quadruple zeta for CCSD(T)), on ωB97X-D3(BJ) structures, with a shared spin–orbit shift and, unless the value is vertical, zero-point energy. A member may never have been made. Each ion has the lowest form that any start reached. Other isomers weren't searched for, and may lie lower. The check that follows covers only the members that are marked as within it. On 16 measured thresholds of dissociative ionisation (of halomethanes, three hydrides and three carbonyls), ωB97M-V is off by a mean of 0.25 eV (2.1%), which passes the limit of 3% that was set beforehand, as do its trends."], "members": [{"member": "e⁻ + GaH(AsH3) → Ga(AsH3)⁺ + H + 2 e⁻", "ωB97M-V": 8.19, "PBE0-D3(BJ)": 8.13, "r²SCAN-D4": 8.3, "B2GP-PLYP-D3(BJ)": 8.07, "CCSD(T)": 8.23}, {"member": "e⁻ + GaH2(AsH3) → GaH(AsH3)⁺ + H + 2 e⁻", "ωB97M-V": 9.21, "PBE0-D3(BJ)": 9.15, "r²SCAN-D4": 9.31, "B2GP-PLYP-D3(BJ)": 9.11, "CCSD(T)": 9.29}, {"member": "e⁻ + GaH3(AsH3) → GaH2(AsH3)⁺ + H + 2 e⁻", "ωB97M-V": 9.37, "PBE0-D3(BJ)": 9.28, "r²SCAN-D4": 9.42, "B2GP-PLYP-D3(BJ)": 9.26, "CCSD(T)": 9.41}], "agreement": {"margin": 0.05, "all methods": {"on_each_member's_sign": {"agree": 3, "disagree": 0}, "on_each_pair's_order": {"agree": 3, "disagree": 0}}, "PBE0-D3(BJ) against ωB97M-V": {"on_each_member's_sign": {"agree": 3, "disagree": 0}, "on_each_pair's_order": {"agree": 3, "disagree": 0}, "mean_difference": -0.07, "mean_absolute_difference_as_percent_of_the_mean_size": 0.8, "mean_absolute_difference_in_changes_between_members_as_percent_of_their_mean_size": 2.5}, "r²SCAN-D4 against ωB97M-V": {"on_each_member's_sign": {"agree": 3, "disagree": 0}, "on_each_pair's_order": {"agree": 3, "disagree": 0}, "mean_difference": 0.0867, "mean_absolute_difference_as_percent_of_the_mean_size": 1.0, "mean_absolute_difference_in_changes_between_members_as_percent_of_their_mean_size": 5.1}, "B2GP-PLYP-D3(BJ) against ωB97M-V": {"on_each_member's_sign": {"agree": 3, "disagree": 0}, "on_each_pair's_order": {"agree": 3, "disagree": 0}, "mean_difference": -0.11, "mean_absolute_difference_as_percent_of_the_mean_size": 1.2, "mean_absolute_difference_in_changes_between_members_as_percent_of_their_mean_size": 1.7}, "CCSD(T) against ωB97M-V": {"on_each_member's_sign": {"agree": 3, "disagree": 0}, "on_each_pair's_order": {"agree": 3, "disagree": 0}, "mean_difference": 0.0533, "mean_absolute_difference_as_percent_of_the_mean_size": 0.6, "mean_absolute_difference_in_changes_between_members_as_percent_of_their_mean_size": 3.4}}}, {"quantity": "the threshold at 0 K of dissociative attachment, with the electron on what remains, in eV"}]}